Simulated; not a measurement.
{"formula": "YCo4Si", "space_group": "P-6m2", "property": "magnetic ground state among collinear orders", "method": {"name": "r²SCAN", "program": "dft", "known_error": "On metals of V to Ni other than oxides and halides in our tests, it told rightly whether a magnet has a net moment or is an antiferromagnet in 82 of 96, made strong magnets' net moments 14% too large on average, and gave moments to 13 of 22 that have no magnetic order. Its competing phases and elements may have used any of our builds. Put on one zero, their energies agreed within 0.13 meV per atom in nine of ten, but about one magnetic run in fifty ended in another state."}, "notes": ["The moments are spins alone, and a site's is that within a sphere whose radius is about 0.4 of its atom's shortest bond.", "A label such as Co1 counts that element's sites, in the structure's order.", "Moments that are too large can reverse the polarisation's sign, as they do in iron.", "r²SCAN puts the magnetic metals Cr, Fe and Co too low in energy beside many of their compounds, so one that has been made can seem unstable, most of all where that element is among its competing phases.", "In our tests r²SCAN made most magnetic metals' net moments too large, a few by over half. A weak moment can be several times too large, and even a large one may not be real."], "caution": "Some of these results are doubtful; see the notes after them.", "values": {"magnetic_order": "ferromagnetic", "kind_of_order_is_decided_in_this_method": true, "net_moment_μB_per_formula_unit": 5.57, "magnetisation_T": 0.78, "site_moments_μB": {"Y": -0.24, "Co1": 1.84, "Co2": 1.59}, "spin_polarisation_at_fermi_level_percent": -34, "list_of_orders": [{"order": "parallel spins", "energy_meV_per_magnetic_atom": 0}, {"order": "spins opposed in none of the Co1–Co2 pairs at 2.38 Å and 1/3 of the Co2–Co2 pairs at 2.52 Å", "energy_meV_per_magnetic_atom": 70}, {"order": "spins opposed in 1/3 of the Co1–Co2 pairs at 2.38 Å and 1/3 of the Co2–Co2 pairs at 2.52 Å", "energy_meV_per_magnetic_atom": 96}]}, "measured": ["Measured on YCo4Si (hexagonal CaCu5-type, P6/mmm): saturation moment per atom 0.4483 μB (powder, 5 K, SQUID magnetisation).", "Measured on YCo4Si (alloy, P6/mmm): saturation moment per atom 0.4491 μB (5 K, SQUID saturation magnetisation)."], "structure": {"cell": {"a": 5.037, "c": 3.767}, "sites": [["Y", "1a", 0, 0, 0], ["Co", "1c", "1/3", "2/3", 0], ["Co", "3k", 0.5002, 0.4998, 0.5], ["Si", "1e", "2/3", "1/3", 0]], "relaxed_in": "r²SCAN", "starting_structure": "a calculated one from the Materials Project"}, "ground_state": {"method": "r²SCAN", "program": "dft", "energy_above_hull_meV_per_atom": 84}, "notes_on_the_results": {"notes": ["By their coarse meshes of k-points, the list's energies can be several meV off.", "The polarisation is averaged over about 0.1 eV, and is negative since it favours the minority spin.", "This is the lowest state found from 11 collinear starts. The list's distances and energies, per Co, are from rougher runs with fewer k-points, on the structure relaxed from parallel spins. With the two compared states relaxed and with the full k-points, the best other state lies 59 meV per Co higher. The list leaves out further states, from +104 up."]}}